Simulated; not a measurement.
{"formula": "EuSnI4", "space_group": "P2/m", "property": "relaxed structure and formation energy", "method": {"name": "r²SCAN+rVV10", "program": "our DFT code", "known_error": "On layered crystals in our tests, it missed measured formation enthalpies by 0.08 eV per atom and volumes by 1.9% on average. Its competing phases and elements may have used any of our builds. Put on one zero, their energies agreed within 0.13 meV per atom in nine of ten, but about one magnetic run in fifty ended in another state."}, "notes": ["A learned potential took the relaxation's first steps, and DFT finished it. No distortion of lower symmetry was looked for, except any that an order of spins or orbitals brings, so the crystal may be unstable against one.", "The values with spin–orbit coupling rest on a further run, with no atom moved and the spins started along c. All the others leave it out. In our tests on six compounds, our DFT code and VASP differed by 0.01 eV per atom on average in the coupling's effect on the formation energy.", "The hull is built from a list of measured and predicted phases of these elements, in the same method. Most of those were relaxed by a learned potential and then loosely by DFT, which in a few left the potential's cell as it was.", "A label such as I1 counts that element's sites, in the structure's order.", "Our list of phases has no other structure of this formula, so none was compared.", "r²SCAN can make the volume of a compound of divalent Eu 5% too small.", "With spin–orbit coupling a gap in r²SCAN+rVV10 is usually too narrow, so it needn't be nearer the real one than the gap without.", "r²SCAN+rVV10 can choose the wrong magnetic order, or give one to a crystal that really has none."], "caution": "Some of these results are doubtful; see the notes after them.", "values": {"formation_energy_eV_per_atom": -1.184, "energy_above_hull_meV_per_atom": 5, "cohesive_energy_eV_per_atom": 3.13, "band_gap_eV": 0.74, "gap_is_direct": false, "least_direct_gap_eV": 0.78, "density_g_per_cm3": 5.11, "volume_Å3_per_atom": 42.13, "magnetic_order": "ferromagnetic", "kind_of_order_is_decided_in_this_method": false, "net_moment_μB_per_formula_unit": 7.0, "formation_energy_with_spin_orbit_eV_per_atom": -1.163, "band_gap_with_spin_orbit_eV": 0.43, "dimensions_of_bonding": 2, "is_polar": false, "nearest_neighbours_Å": {"Sn–I": 3.19, "Eu–I": 3.23}, "neighbours": {"Eu": "6 I at 3.23 Å [EuI₆ octahedron]", "Sn": "6 I at 3.19 Å [SnI₆ octahedron]", "I1": "2 Sn at 3.19 Å and 1 Eu at 3.23 Å", "I2": "1 Sn at 3.19 Å and 2 Eu at 3.23 Å"}, "lowest_mixture_of_other_formulas": [{"formula": "EuI2", "space_group": "Pnma", "share_of_atoms": 0.5, "formation_energy_eV_per_atom": -1.856, "structure_is_from": "the Materials Project"}, {"formula": "SnI2", "space_group": "P3m1", "share_of_atoms": 0.5, "formation_energy_eV_per_atom": -0.523, "structure_is_by_analogy": true}], "energy_above_that_mixture_meV_per_atom": 5}, "structure": {"cell": {"a": 6.978, "b": 4.557, "c": 7.949, "beta": 90.3}, "sites": [["Eu", "1a", 0, 0, 0], ["Sn", "1f", 0, 0.5, 0.5], ["I", "2m", 0.26, 0, 0.337], ["I", "2n", 0.2631, 0.5, 0.8296]], "relaxed_in": "r²SCAN+rVV10", "before_relaxation": {"source": "a calculated one from the Alexandria database", "space_group": "P2/m", "cell": {"a": 7.594, "b": 4.648, "c": 8.097, "beta": 90.21}, "sites": [["Eu", "1a", 0, 0, 0], ["Sn", "1f", 0, 0.5, 0.5], ["I", "2m", 0.2377, 0, 0.3368], ["I", "2n", 0.2393, 0.5, 0.8297]]}}, "notes_on_the_results": {"notes": ["Another state ties with parallel spins, which are shown by convention.", "Through its 6 I, Eu shares edges with 2 Eu and 4 Sn. Through its 6 I, Sn shares edges with 4 Eu and 2 Sn.", "The strongest bonds, judged by their lengths, form layers, and the shortest contact between those is I–I at 4.22 Å.", "The formation energy is relative to distorted bcc Eu (antiferromagnetic in r²SCAN+rVV10), grey Sn and solid I₂.", "The magnetic order is undecided, since the lowest states are too close to rank with confidence.", "The band gap runs from the top of the valence bands at Γ in the majority spin to the bottom of the conduction bands at Γ in the other. The least direct gap within one spin lies at a point near k = (0.13, 0, 0). r²SCAN puts europium's filled 4f states too high, so the real gap may be much wider than r²SCAN's. Here k is in the reciprocal axes of the conventional cell."]}, "run_times": {"relaxation_and_ground_state": ["The learned potential PET-OMat, first guess at the structure, which DFT may not use (6 atoms): 8 s on 4 vCPUs (AMD EPYC).", "Our DFT code, r²SCAN+rVV10 single point, 10 runs (6 atoms, spin-polarised): from 18 s (36 k-points) to 47 s (192 k-points) on 4 vCPUs (Intel Xeon), summing to 4.3 min.", "Our DFT code, r²SCAN+rVV10 single point, 10 runs (12 atoms, spin-polarised, light settings): from 5 s to 19 s (both of those: 48 k-points) on 16 vCPUs, summing to 89 s.", "Our DFT code, r²SCAN+rVV10 relaxation, 3 runs (6 atoms, spin-polarised): from 14 s (90 k-points, 2 steps) to 69 s (60 k-points, 7 steps) on 4 vCPUs, summing to 2.3 min.", "Our DFT code, r²SCAN+rVV10 relaxation, 2 runs (spin-polarised, 2 steps): 9 s (6 atoms, 144 k-points) and 11 s (12 atoms, 72 k-points) on 16 vCPUs (AMD EPYC).", "Our DFT code, r²SCAN+rVV10 single point with band energies, 2 runs (6 atoms, 144 k-points, spin-polarised): 8 s (bands at 25 k-points) and 43 s (bands at 167 k-points) on 16 vCPUs.", "Our DFT code, r²SCAN+rVV10 single point with band energies (6 atoms, 48 k-points, bands at 18 k-points, spin-polarised): 17 s on 4 vCPUs (Intel Xeon).", "Our DFT code, r²SCAN+rVV10+SOC single point with band energies (6 atoms, 48 k-points, bands at 18 k-points): 9 s on 16 vCPUs (AMD EPYC).", "Our DFT code, r²SCAN+rVV10+SOC single point with band energies (6 atoms, 48 k-points, with a search for the band edges over many further k-points): 4 s on one H100 GPU.", "Together these used 73 vCPU-minutes and 4 s of an H100."]}}